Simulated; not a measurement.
{"formula": "Sr11In3Al4", "space_group": "Fm-3m", "property": "relaxed structure and formation energy", "method": {"name": "r²SCAN", "program": "dft", "known_error": "On alloys and other crystals with few anions or none in our tests, it missed measured formation enthalpies by 0.05 eV per atom and volumes by 1.5% on average. Its competing phases and elements may have used one too. Put on one zero, their energies agreed within 0.13 meV per atom in nine of ten, but about one magnetic run in fifty ended in another state."}, "notes": ["A learned potential took the relaxation's first steps, and DFT finished it. No distortion of lower symmetry was looked for, except any that an order of spins or orbitals brings, so the crystal may be unstable against one.", "The hull is built from a list of measured and predicted phases of these elements, in the same method. Most of those were relaxed by a learned potential and then loosely by DFT, which in a few left the potential's cell as it was.", "The states at the Fermi level are averaged over about 0.1 eV.", "A label such as Sr1 counts that element's sites, in the structure's order.", "Our list of phases has no other structure of this formula, so none was compared."], "caution": "Some of these results are doubtful; see the notes after them.", "structure": {"cell": {"a": 17.556}, "sites": [["Sr", "4a", 0, 0, 0], ["Sr", "4b", 0.5, 0.5, 0.5], ["Sr", "32f", 0.3689, 0.3689, 0.3689], ["Sr", "48h", 0, 0.1687, 0.1687], ["In", "24e", 0.2808, 0, 0], ["Al", "32f", 0.1952, 0.1952, 0.1952]], "relaxed_in": "r²SCAN", "before_relaxation": {"source": "a calculated one from the Materials Project", "space_group": "Fm-3m", "cell": {"a": 17.578}, "sites": [["Sr", "4a", 0, 0, 0], ["Sr", "4b", 0.5, 0.5, 0.5], ["Sr", "32f", 0.3689, 0.3689, 0.3689], ["Sr", "48h", 0, 0.1679, 0.1679], ["In", "24e", 0.2817, 0, 0], ["Al", "32f", 0.1948, 0.1948, 0.1948]]}}, "values": {"formation_energy_eV_per_atom": -0.338, "energy_above_hull_meV_per_atom": 4, "cohesive_energy_eV_per_atom": 2.63, "band_gap_eV": 0.0, "states_at_fermi_level_per_eV_per_atom": 0.33, "unenhanced_sommerfeld_coefficient_mJ_per_K2_per_mol_of_atoms": 0.77, "density_g_per_cm3": 3.48, "volume_Å3_per_atom": 37.57, "magnetic_order": "antiferromagnetic", "kind_of_order_is_decided_in_this_method": true, "net_moment_μB_per_formula_unit": 0.0, "dimensions_of_bonding": 3, "is_polar": false, "nearest_neighbours_Å": {"Al–Al": 2.72, "Sr–Al": 3.44, "Sr–In": 3.56, "Sr–Sr": 3.99}, "neighbours": {"Sr1": "12 Sr at 4.19 Å [cuboctahedron]", "Sr2": "6 In at 3.85 Å and 8 Sr at 3.99 Å", "Sr3": "3 Al at 3.44 Å, 3 In at 3.60 Å and 7 Sr (1 at 3.99 and 6 at 4.25 Å)", "Sr4": "2 Al at 3.49 Å, 2 In at 3.56 Å and 10 Sr (1 at 4.03, 5 at 4.19 and 4 at 4.25 Å)", "In": "9 Sr (4 at 3.56, 4 at 3.60 and 1 at 3.85 Å)", "Al": "3 Al at 2.72 Å and 6 Sr (3 at 3.44 and 3 at 3.49 Å)"}, "lowest_mixture_of_other_formulas": [{"formula": "Sr28In11", "space_group": "Imm2", "share_of_atoms": 0.591, "formation_energy_eV_per_atom": -0.388, "structure_is_from": "the Materials Project"}, {"formula": "Sr4Al5", "space_group": "P6_3/mmc", "share_of_atoms": 0.352, "formation_energy_eV_per_atom": -0.282, "structure_is_by_analogy": true}, {"formula": "Sr8Al7", "space_group": "P2_13", "share_of_atoms": 0.057, "formation_energy_eV_per_atom": -0.244, "structure_is_from": "the Materials Project"}], "energy_above_that_mixture_meV_per_atom": 4}, "notes_on_the_results": {"notes": ["The formation energy is relative to fcc Sr (ferromagnetic in r²SCAN, unlike the real metal; the moments lower it by about 8 meV per atom), tetragonal In and fcc Al.", "The relaxed crystal is itself among the listed phases, one from the Materials Project, and the Materials Project or the COD lists a sample in its space group.", "DFT often gives a metal weak moments that the real one lacks, so this one's may not be real."]}, "run_times": {"relaxation_and_ground_state": ["The learned potential PET-MAD, first guess at the structure, which DFT may not use (36 atoms): 12 s on 4 vCPUs (AMD EPYC).", "r²SCAN single point, 2 runs (36 atoms): 21 s (3×3×3 k-mesh, light settings) and 1.8 min (2×2×2 k-mesh, spin-polarised) on 4 vCPUs (AMD EPYC).", "r²SCAN single point, 10 runs (spin-polarised, light settings): from 14 s to 85 s (both of those: 36 atoms, 3×3×3 k-mesh) on 16 vCPUs (AMD EPYC), summing to 8.9 min.", "r²SCAN relaxation, 3 runs (spin-polarised): from 52 s (36 atoms, 3×3×3 k-mesh, 5 steps) to 3.2 min (72 atoms, 32 k-points, 3 steps) on 16 vCPUs (AMD EPYC), summing to 5.1 min.", "r²SCAN single point (36 atoms, 3×3×3 k-mesh, spin-polarised, light settings): 2.6 min on 16 vCPUs (AMD EPYC).", "r²SCAN single point with band energies (72 atoms, 32 k-points, bands at 29 k-points, spin-polarised): 3.8 min on 16 vCPUs (AMD EPYC).", "Together these used 5.6 vCPU-hours."]}}